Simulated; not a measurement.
{"formula": "TiSb", "space_group": "P6_3/mmc", "property": "phonon-limited electrical resistivity", "method": {"name": "An attempt at harmonic phonons and their coupling to the electrons by linear response in r²SCAN, without spin–orbit coupling, and then at the Boltzmann equation, whose result our own script scales to the converged plasma energy", "program": "dft", "known_error": "In our tests it gave 0.35 to 1.6 times the measured resistivities of 37 compounds, and typically 0.85 times."}, "notes": ["Spin fluctuations are left out, and if they are strong here they would add to the resistivity."], "caution": "Some of these results are doubtful; see the notes after them.", "structure": {"cell": {"a": 4.048, "c": 6.216}, "sites": [["Ti", "2a", 0, 0, 0], ["Sb", "2c", "1/3", "2/3", 0.25]], "relaxed_in": "r²SCAN", "starting_structure": "a measured one from the Crystallography Open Database"}, "values": {"resistivity_300K_microohm_cm": null}, "ground_state": {"method": "r²SCAN", "program": "dft", "energy_above_hull_meV_per_atom": 0, "magnetic_order": "antiferromagnetic", "kind_of_order_is_decided_in_this_method": false}, "notes_on_the_results": {"notes": ["No value is given. The ground state has moments, which a run in PBEsol didn't keep, and this calculation is of the crystal without them.", "The run's numbers follow all the same. They may be far off.", "The DFT code relaxed the crystal again in r²SCAN, where its volume is 0.1% smaller. Linear response gave its harmonic phonons and their coupling to the electrons, on a mesh that stands for a supercell 12 Å wide. The electrons' smearing of 0.4 eV, with which the phonons were calculated, can hide a weak charge-density wave. For the sums over the Fermi surface, the phonons and their coupling were interpolated onto a much denser mesh.", "By the Boltzmann equation, phonons give a perfect crystal 35.9 μΩ cm at 300 K, as the inverse of its mean conductivity. It is 72.3 in the plane of a and b, and 17.9 along c.", "Carriers, in r²SCAN: a plasma energy of 2.92 eV, 0.84 states per eV per atom at the Fermi level, and a root mean square speed of 0.29 × 10⁶ m/s. The plasma energy is a root mean square over directions. It is 1.98 in the plane of a and b, and 4.21 along c. The density of states is averaged over much less than 0.1 eV, and a mean over that range differs from it.", "Scattering: λ = 0.25, and λ_tr = 0.29 with each collision counted by how much it turns the current. Half of λ_tr comes from phonons under 16.3 meV. The lifetime, by Drude's formula, is 16.0 fs.", "In μΩ cm, the resistivity is 1207 λ_tr over the square of the plasma energy in eV, times 0.95 for how fully 300 K excites the phonons, and times 0.93 for the rest: the current favours the states that scatter least, and the bands change within kT of the Fermi level. With only the temperature and the phonons' excitation changed, as in Ziman's formula, it rises by 0.368% per K at 300 K, and falls to 5.34 μΩ cm at 77 K, where that formula errs high. Half of the resistivity at 77 K comes from phonons under 12.4 meV.", "The mean free path, weighted by the current, is 5.14 nm. A square wire 8 nm wide along c, the best of three directions at right angles, would have 25.1 μΩ cm, if its walls scatter every electron diffusely. Wires in other directions may differ: in our two tests on cubic metals, they gave up to 7% more in NiAl, and about twice as much in ReO₃.", "By Drude's formula, the resistivity is scaled from the plasma energy on the Fermi surface's mesh to the converged one. The mean free path isn't scaled, and its change with the mesh isn't given. With an eighth of the points on the mesh for the Fermi surface, the resistivity comes out within 1%, and the wire's differs by under 1%. The full mesh's density of states is within 3% of the converged one. The phonons' own mesh wasn't refined. At q = (0.5, 0, 0) and q = (0.5, 0, 0.5) in the reciprocal axes of the cell that is given, where a distortion would double the primitive cell, the phonons are merely interpolated, so an instability there could be missed.", "The remaining notes are on the crystal's structure and ground state.", "Only estimates put some other structures of this formula higher, so one may still be lower. They rest partly on a stored DFT result in the DFT code's r²SCAN+rVV10, shifted by a fit to the scale of the DFT code's r²SCAN, and partly on structures that a learned potential relaxed, and DFT didn't.", "The magnetic order is undecided, since the lowest states are too close to rank with confidence. DFT often gives a metal weak moments that the real one lacks, so this one's may not be real."]}, "run_times": {"this_property": ["r²SCAN single point (4 atoms, 144 k-points): 4 s on 4 vCPUs (Intel Xeon Platinum 8488C).", "r²SCAN relaxation (4 atoms, 486 k-points, 4 steps): 6 s on 4 vCPUs (AMD EPYC).", "r²SCAN relaxation (4 atoms, 2,816 k-points, 4 steps): 8 s on 16 vCPUs (AMD EPYC).", "r²SCAN DFPT electron–phonon coupling with its ground state, Boltzmann resistivity and Eliashberg equations (4 atoms, 486 k-points, 18-point q-mesh, 9,216-point fine k- and q-mesh): 8.7 min on 16 vCPUs (Intel Xeon).", "Together these used 2.4 vCPU-hours."]}}